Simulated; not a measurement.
{"formula": "Sr2Pd6GaGe", "space_group": "C2/m", "property": "plasma frequency and Fermi velocity", "method": {"name": "r²SCAN", "program": "The DFT code and BoltzTraP2 26.3.1", "known_error": "In our tests on 28 metals, its plasma frequencies missed the measured ones by 13% in the median and were mostly too high, most of all in the magnets Fe and FeSn, at 1.7 and 2.6 times the measured."}, "notes": ["BoltzTraP2 interpolated the bands from 768 irreducible k-points. The sums over the Fermi surface are at 300 K, without spin–orbit coupling. The plasma frequency is Drude's, unscreened. All electrons are taken to have one mean free path λ, which isn't calculated. Correlations that make electrons heavier are left out."], "structure": {"cell": {"a": 12.088, "b": 5.624, "c": 8.194, "beta": 131.75}, "sites": [["Sr", "4i", 0.2534, 0, 0.7942], ["Pd", "4i", 0.2491, 0, 0.3814], ["Pd", "8j", 0.0158, 0.2468, 0.271], ["Ga", "2a", 0, 0, 0], ["Ge", "2d", 0, 0.5, 0.5]], "relaxed_in": "r²SCAN", "starting_structure": "a calculated one from the Alexandria database"}, "values": {"plasma_frequency_eV": 3.4, "rms_fermi_velocity_1e5_m_per_s": 5.44, "resistivity_times_mean_free_path_1e-16_ohm_m2": 24.9, "lowest_plasma_frequency_eV": 3.02, "highest_plasma_frequency_eV": 3.83, "resistivity_times_mean_free_path_along_best_axis_1e-16_ohm_m2": 20.2, "resistivity_times_mean_free_path_along_worst_axis_1e-16_ohm_m2": 29.1}, "ground_state": {"method": "r²SCAN", "program": "dft", "energy_above_hull_meV_per_atom": 64, "magnetic_order": "none"}, "notes_on_the_results": {"notes": ["The plasma frequency is 3.83 eV at 15° from c, 3.29 along b and 3.02 at 15° from the normal to the bc plane, with a root mean square of 3.40. On their own k-mesh, these sums have 0.31 states per eV and atom at the Fermi level.", "The resistivity times λ is 20.2 × 10⁻¹⁶ Ω m² at 14° from c, 27.3 along b and 29.1 at 14° from the normal to the bc plane, with a harmonic mean of 24.9."]}, "run_times": {"this_property": ["r²SCAN single point with band energies, 5 runs (10 atoms, 245 k-points): from 15 s (bands at 106 k-points) to 34 s (bands at 320 k-points) on 16 vCPUs (Intel Xeon), summing to 2.4 min.", "BoltzTraP2, band interpolation and Boltzmann transport, 3 runs (10 atoms, 4 bands): from 5 s (768 irreducible k-points) to 7 s (280 irreducible k-points) on 4 vCPUs (AMD EPYC), summing to 18 s.", "Together these used 39 vCPU-minutes."]}}